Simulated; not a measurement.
{"formula": "NiRh2Pt", "space_group": "P4/mmm", "property": "orbital make-up of the electronic states", "method": {"name": "r²SCAN, with Löwdin's projections of the states", "program": "our DFT code", "known_error": "In our tests on 61 crystals, our DFT code and VASP agreed within 0.05 eV on a centre and 1 point on a share nine times in ten, but another choice of orbitals often changes a share by 10 to 60% of itself, and typically moves a centre by 0.1 eV, or by 0.3 for an early metal's d and 0.7 for a metal's p."}, "notes": ["Our DFT code projects the states on free atoms' orbitals, made orthogonal by Löwdin's method, and our own script averages over energy, so counts and shares are approximate.", "A shell's centre is the mean energy of the middle 80% of its filled states, over all its element's atoms, and its marks are the means around their 10% and 90% points. Its count includes its share of the bonds, so a formally empty shell has one too.", "Energies are from the Fermi level, and states are counted down to −12 eV. A shell may have gaps between its marks, so its centre is a mean and needn't be a level. Weight in a distant band can pull a mark far out, and the centre too.", "Densities of states are of both spins, and are converged to about 5%, except beside narrow peaks and in dips. Those at the Fermi level are averaged over about 0.1 eV, so beside a steep edge they take in its tail.", "The rest of the states lies in shells that aren't named, such as most elements' outer s, or in no orbital, as between the atoms. Most metals' empty p shells aren't projected on, so their neighbours' counts and shares take in part of that weight.", "These states are calculated without spin–orbit coupling, which would split Pt 5d.", "The remaining notes are on the crystal's structure and ground state.", "r²SCAN can give a metal moments that are too large, or that the real one lacks, and can choose the wrong order."], "values": {"filled_shells": {"Ni 3d": {"electrons_per_atom": 8.7, "centre_eV": -2.26, "lower_mark_eV": -4.4, "upper_mark_eV": -0.7}, "Rh 4d": {"electrons_per_atom": 8.2, "centre_eV": -2.92, "lower_mark_eV": -5.6, "upper_mark_eV": -0.6}, "Pt 5d": {"electrons_per_atom": 8.9, "centre_eV": -3.99, "lower_mark_eV": -5.9, "upper_mark_eV": -1.1}}, "states_at_the_fermi_level_per_eV_per_atom": 1.03, "mean_states_per_eV_per_atom_in_ranges_from_the_fermi_level": {"−1.5 to 0 eV": 1.46, "−0.3 to 0 eV": 1.0, "0 to 0.3 eV": 1.22, "0 to 1.5 eV": 0.86}, "shares_at_the_fermi_level_percent": {"Rh 4d": 54, "Ni 3d": 23, "Pt 5d": 16, "the rest": 7}, "states_at_the_fermi_level_per_eV_per_atom_of_its_element": {"Ni 3d": 0.94, "Rh 4d": 1.1, "Pt 5d": 0.68}}, "structure": {"cell": {"a": 3.765, "c": 3.811}, "sites": [["Ni", "1a", 0, 0, 0], ["Rh", "2e", 0, 0.5, 0.5], ["Pt", "1c", 0.5, 0.5, 0]], "relaxed_in": "r²SCAN", "starting_structure": "a calculated one from the Alexandria database"}, "ground_state": {"method": "r²SCAN", "program": "our DFT code", "energy_above_hull_meV_per_atom": 32, "magnetic_order": "ferromagnetic"}, "notes_on_the_results": {"notes": ["Within 1.5 eV of the Fermi level the density of states, per eV and atom and averaged over about 0.1 eV, is highest (1.94) at −0.85 eV. Within 1.5 eV of the Fermi level it is lowest (0.30) at the upper end of that range."]}, "run_times": {"this_property": ["Our DFT code, r²SCAN single point with density of states (4 atoms, 900 k-points, 17×17×17 k-mesh for the density of states, spin-polarised): 54 s on 4 vCPUs (Intel Xeon)."]}}